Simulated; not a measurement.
{"formula": "Y3Au5Al6", "space_group": "Pmmn", "property": "relaxed structure and formation energy", "method": {"name": "r²SCAN", "program": "our DFT code", "known_error": "On alloys and other crystals with few anions or none in our tests, it missed measured formation enthalpies by 0.05 eV per atom and volumes by 1.5% on average. Its competing phases and elements may have used any of our builds. Put on one zero, their energies agreed within 0.13 meV per atom in nine of ten, but about one magnetic run in fifty ended in another state."}, "notes": ["The values with spin–orbit coupling rest on a further run, with no atom moved. All the others leave it out. In our tests on six compounds, our DFT code and VASP differed by 0.01 eV per atom on average in the coupling's effect on the formation energy.", "The hull is built from a list of measured and predicted phases of these elements, in the same method. Most of those were relaxed by a learned potential and then loosely by DFT, which in a few left the potential's cell as it was.", "In our tests the cohesive energies of 22 transition metals missed by 0.4 eV per atom on average, and a compound carries its elements' errors in proportion.", "The states at the Fermi level are averaged over about 0.1 eV.", "A label such as Y1 counts that element's sites, in the structure's order.", "The formation energy is relative to hcp Y (ferromagnetic in r²SCAN, unlike the real metal; the moments lower that metal by about 40 meV per Y atom), fcc Au and fcc Al.", "Our list of phases has no other structure of this formula, so none was compared."], "values": {"formation_energy_eV_per_atom": -0.774, "energy_above_hull_meV_per_atom": 7, "cohesive_energy_eV_per_atom": 4.42, "band_gap_eV": 0.0, "states_at_fermi_level_per_eV_per_atom": 0.38, "unenhanced_sommerfeld_coefficient_mJ_per_K2_per_mol_of_atoms": 0.89, "density_g_per_cm3": 8.82, "volume_Å3_per_atom": 19.01, "magnetic_order": "none", "formation_energy_with_spin_orbit_eV_per_atom": -0.808, "band_gap_with_spin_orbit_eV": 0.0, "states_at_fermi_level_with_spin_orbit_per_eV_per_atom": 0.38, "dimensions_of_bonding": 3, "is_polar": false, "nearest_neighbours_Å": {"Au–Al": 2.57, "Y–Au": 3.06}, "neighbours": {"Y1": "6 Au (2 at 3.12 and 4 at 3.15 Å) and 8 Al (2 at 3.24 and 6 at 3.49 Å)", "Y2": "6 Au (2 at 3.06, 2 at 3.20 and 2 at 3.34 Å) and 8 Al at 3.08 to 3.35 Å", "Au1": "6 Al (2 at 2.67, 2 at 2.68 and 2 at 3.06 Å), 2 Au at 2.99 Å and 4 Y at 3.34 Å", "Au2": "5 Al (2 at 2.57, 1 at 2.65 and 2 at 2.68 Å), 2 Au at 2.99 and 3.10 Å and 3 Y (1 at 3.12 and 2 at 3.20 Å)", "Au3": "5 Al (3 at 2.60, 1 at 2.63 and 1 at 2.69 Å) and 4 Y (2 at 3.06 and 2 at 3.15 Å)", "Al1": "4 Au (2 at 2.60 and 2 at 2.68 Å), 4 Al at 2.93 Å and 4 Y (2 at 3.22 and 2 at 3.49 Å)", "Al2": "6 Au (4 at 2.68 and 2 at 3.06 Å), 2 Al at 2.79 Å and 2 Y at 3.08 Å", "Al3": "4 Au (2 at 2.60, 1 at 2.67 and 1 at 2.69 Å), 2 Al at 2.93 Å and 4 Y (2 at 3.12, 1 at 3.17 and 1 at 3.24 Å)", "Al4": "4 Au (2 at 2.57, 1 at 2.63 and 1 at 2.65 Å), 1 Al at 2.79 Å and 5 Y (2 at 3.11, 1 at 3.35 and 2 at 3.49 Å) [2 more Al at 3.34 Å]"}, "shortest_distances_of_other_pairs_Å": {"Y–Y": 3.92}, "lowest_mixture_of_other_formulas": [{"formula": "YAu2Al2", "space_group": "P4/nmm", "share_of_atoms": 0.595, "formation_energy_eV_per_atom": -0.786, "structure_is_by_analogy": true}, {"formula": "Y3Au4Al7", "space_group": "C2/m", "share_of_atoms": 0.333, "formation_energy_eV_per_atom": -0.75, "structure_is_from": "Alexandria"}, {"formula": "YAuAl", "space_group": "Pnma", "share_of_atoms": 0.071, "formation_energy_eV_per_atom": -0.885, "structure_is_from": "the Materials Project"}], "energy_above_that_mixture_meV_per_atom": 7}, "structure": {"origin_choice": 2, "cell": {"a": 4.304, "b": 12.867, "c": 9.611}, "sites": [["Y", "2a", 0.25, 0.25, 0.2499], ["Y", "4e", 0.25, 0.5545, 0.2445], ["Au", "2a", 0.25, 0.25, 0.7977], ["Au", "4e", 0.25, 0.1295, 0.5312], ["Au", "4e", 0.25, 0.5935, 0.8647], ["Al", "2b", 0.25, 0.75, 0.0356], ["Al", "2b", 0.25, 0.75, 0.4288], ["Al", "4e", 0.25, 0.0956, 0.9833], ["Al", "4e", 0.25, 0.5714, 0.5928]], "relaxed_in": "r²SCAN", "before_relaxation": {"source": "a calculated one from the Alexandria database", "space_group": "Pmmn", "origin_choice": 2, "cell": {"a": 4.362, "b": 12.934, "c": 9.611}, "sites": [["Y", "2a", 0.25, 0.25, 0.2492], ["Y", "4e", 0.25, 0.5512, 0.2482], ["Au", "2a", 0.25, 0.25, 0.7899], ["Au", "4e", 0.25, 0.1244, 0.5287], ["Au", "4e", 0.25, 0.5945, 0.8706], ["Al", "2b", 0.25, 0.75, 0.0438], ["Al", "2b", 0.25, 0.75, 0.4296], ["Al", "4e", 0.25, 0.0974, 0.9798], ["Al", "4e", 0.25, 0.5768, 0.5992]]}}, "notes_on_the_results": {"notes": ["DFT reaches this structure both by itself and after a learned potential has taken the relaxation's first steps. No distortion of lower symmetry was looked for, except any that an order of spins or orbitals brings, so the crystal may be unstable against one.", "No lower state came from starting with parallel or opposed spins."]}, "run_times": {"relaxation_and_ground_state": ["The learned potential PET-MAD, first guess at the structure, which DFT may not use (28 atoms): 20 s on 4 vCPUs (AMD EPYC).", "Our DFT code, r²SCAN single point, 2 runs (28 atoms, 20 k-points, spin-polarised): 52 s each on 4 vCPUs (Intel Xeon).", "Our DFT code, r²SCAN single point, 11 runs: from 9 s (28 atoms, 72 k-points, light settings) to 76 s (56 atoms, 36 k-points, spin-polarised, light settings) on 16 vCPUs, summing to 5.1 min.", "Our DFT code, r²SCAN relaxation, 2 runs (28 atoms): 20 s (36 k-points, 5 steps) and 26 s (72 k-points, 7 steps) on 16 vCPUs (Intel Xeon).", "Our DFT code, r²SCAN single point with band energies (28 atoms, 84 k-points, bands at 102 k-points): 19 s on 16 vCPUs (AMD EPYC).", "Our DFT code, r²SCAN single point with density of states (28 atoms, 63 k-points, 504-point k-mesh for the density of states): 28 s on 16 vCPUs (Intel Xeon).", "Our DFT code, r²SCAN+SOC single point with density of states (28 atoms, 63 k-points, 504-point k-mesh for the density of states): 1.9 min on 16 vCPUs (Intel Xeon).", "Together these used 2.4 vCPU-hours."]}}